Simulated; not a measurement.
{"formula": "Rb3Np3TiS8", "space_group": "R-3m", "property": "Mössbauer parameters", "of": {"nucleus": "237Np"}, "method": {"name": "r²SCAN+rVV10", "program": "dft", "known_error": "In our tests its isomer shifts missed 6 measured ones by 6 mm/s on average, of a range of 92."}, "notes": ["The parameters are for atoms at rest. They are calculated with harder PAW data than usual. Velocities are for the γ ray of 59.54 keV.", "The isomer shift is against NpAl₂, from the density at the nucleus by a straight line that is fitted to the measured shifts of 6 sites. So few sites, of which only one is in a metal, make the known error itself unsure. The one of Np(VI) was missed by 16 mm/s when it was left out of the fit. We haven't compared this nucleus's calculated couplings with measured ones.", "Spin–orbit coupling is left out, which can move the gradients at and beside Np. In our tests it moved some heavy elements' by next to nothing, and Bi's in Bi₂Se₃ by over half.", "The remaining notes are on the crystal's structure and ground state.", "A partly filled 5f shell has several states in r²SCAN, and a calculation can end in one that is up to 0.1 eV per atom above the lowest, with another gap and another ranking of the magnetic orders.", "The ground state's moments on neptunium are the spins alone, without the orbital moments that spin–orbit coupling brings. The real moments on neptunium, and their order, may be quite different, or they may vanish.", "r²SCAN puts the filled 5f levels of neptunium too high and the empty ones too low, which can close a gap, and then makes its magnetic order unreliable.", "r²SCAN+rVV10 can give a metal moments that are too large, or that the real one lacks, and can choose the wrong order."], "caution": "Some of these results are doubtful; see the notes after them.", "values": {"sites": {"Np": {"isomer_shift_mm_per_s": 15, "quadrupole_coupling_mm_per_s": null}}}, "structure": {"cell": {"a": 7.976, "c": 23.254}, "sites": [["Rb", "9d", 0.5, 0, 0.5], ["Np", "9e", 0.5, 0, 0], ["Ti", "3a", 0, 0, 0], ["S", "6c", 0, 0, 0.2669], ["S", "18h", 0.1523, 0.8477, 0.0605]], "relaxed_in": "r²SCAN+rVV10", "starting_structure": "a calculated one from the Alexandria database"}, "ground_state": {"method": "r²SCAN+rVV10", "program": "dft", "energy_above_hull_meV_per_atom": 56, "magnetic_order": "ferrimagnetic"}, "notes_on_the_results": {"notes": ["At Np the quadrupole coupling comes out as 45.52 mm/s in size. That isn't given as a value, since a coarser mesh of k-points changes it by 11.85 mm/s.", "No quadrupole coupling is given as a value, since the f shell may be partly filled, and this calculation can't be relied on for which of its orbitals are filled.", "No hyperfine field is given, since at Np it usually comes mostly from the 5f electrons' orbital moment, which needs spin–orbit coupling.", "The remaining notes are on the crystal's structure and ground state.", "The Ti ions lie on a symmetry axis and, by a rough count from the net moment, may have their d level partly filled, and no run started from a Jahn–Teller distortion that alternates from ion to ion. So r²SCAN+rVV10 could have missed a gap that needs such a distortion, or an order of the orbitals or charges.", "In its magnetic order, a distortion shifts atoms by up to 0.01 Å, which is averaged out in the structure that is given.", "The ground state's bands, in r²SCAN+rVV10, touch or overlap only slightly, and that functional can close a real gap.", "Spin–orbit coupling takes the ground state's density of states at the Fermi level from 0.16 to 0.10 per eV per atom."]}, "run_times": {"this_property": ["r²SCAN+rVV10 single point with electric field gradients, with its SCF unconverged (30 atoms, 196 k-points, spin-polarised, 800 eV cutoff): 21 min on 32 vCPUs (Intel Xeon).", "r²SCAN+rVV10 single point with electric field gradients, 2 runs (30 atoms, spin-polarised, 800 eV cutoff): 8.2 min (81 k-points) and 60 min (196 k-points) on 32 vCPUs (Intel Xeon).", "Together these used 48 vCPU-hours."]}}